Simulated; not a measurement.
{"formula": "Ba2SrSnN", "space_group": "P4/mmm", "property": "magnetocrystalline anisotropy and orbital moments", "method": {"name": "r²SCAN with spin–orbit coupling, in the projected form, by second variation, summed by tetrahedra", "program": "dft", "known_error": "On 20 ferromagnetic metals in our tests, given their measured structures and orders, it had the measured easy direction for 16 and the anisotropy constant within a factor of two for 10, but another order can reverse its sign. r²SCAN has no unique form for spins that can tilt. On 60 random magnets with small cells, in the DFT code but with smearing, older PAW data and coarser k-meshes, the spin–orbit part in its multicollinear form, which we trust less, differed from the projected form's by a median of 21%, and had the other sign for 6. In the projected form, second variation came within 10% of self-consistent runs for 56 of the 58 of those that had both."}, "notes": ["These values belong to the calculated collinear order, which may well not be the real one, and another order would have others.", "The anisotropy is for 0 K, and includes the dipolar energy. We haven't tested the orbital moments against measurements."], "caution": "Some of these results are doubtful; see the notes after them.", "values": {"anisotropy_constant_MJ_per_m3": 0.12, "anisotropy_energy_meV_per_magnetic_atom": 0.057, "easy_axis": "c", "hard_axis": "b", "direction_is_clear_of_the_k_point_error": false, "spin_magnetisation_T": 0.06, "orbital_moments_μB": {"spins along c": {"Ba": 0.002, "Sn": 0.017, "N": -0.016}, "spins along a": {"Ba": -0.003, "Sn": 0.048, "N": 0.001}}}, "structure": {"cell": {"a": 5.472, "c": 5.283}, "sites": [["Ba", "2e", 0, 0.5, 0.5], ["Sr", "1a", 0, 0, 0], ["Sn", "1c", 0.5, 0.5, 0], ["N", "1b", 0, 0, 0.5]], "relaxed_in": "r²SCAN+rVV10", "starting_structure": "a calculated one from the Alexandria database"}, "ground_state": {"method": "r²SCAN+rVV10", "program": "dft", "energy_above_hull_meV_per_atom": 60, "magnetic_order": "ferromagnetic", "kind_of_order_is_decided_in_this_method": false}, "notes_on_the_results": {"notes": ["Spin–orbit coupling is added to the collinear state by second variation. In r²SCAN the spin moments within atomic spheres are Ba 0.03, Sn 0.21, N 0.34 μB. The magnetic atoms are taken to be those of Sn and N.", "The easiest direction comes out as c. Spins along a cost 0.057 meV per magnetic atom more, and along b, the hardest, 0.283. The barrier between the first two is K = 0.115 MJ/m³, to within about 0.076 from the k-points and how they are summed. K is too near its error, so which direction is easier isn't settled. The order has less symmetry than the crystal, and these directions are for one of its domains.", "In meV per magnetic atom, the energy along a less that along c is made of +0.111 from spin–orbit coupling in second variation with smearing, −0.054 from removing the smearing and +0.000 from the dipolar fields between the atoms (without a sample's shape). Half the change in each element's spin–orbit energy is Ba +0.165, Sr −0.008, Sn −0.035, N −0.004. That splits what two elements cause together equally between them, and would add up to the first part if second order were exact.", "Orbital moments are means over a site's atoms, projected on orthogonalised (Löwdin) atomic orbitals, in second variation, and positive where parallel to the atom's spin.", "The anisotropy field 2|K|/M would be 5.0 T and the hardness 6.56, but no field, magnetic hardness or energy product is given as a value, since K's sign isn't settled.", "The dipolar part is summed over the spin density of the run without spin–orbit coupling. It leaves out each atom's field on itself, taking an atom to be all the points that lie nearest to it.", "In its projected form, r²SCAN sees the spin density only along the direction that is being tested, so a tilt of the spins away from that direction has no exchange field.", "The finest k-mesh has 3,456 points. The directions' energies are summed on it by tetrahedra, which have no smearing but converge more slowly with the k-mesh. The density, the spin and orbital moments and the elements' shares have a Gaussian smearing of 0.1 eV. The PAW data and the cutoff, of 561 eV, are the defaults of the DFT code.", "The remaining notes are on the crystal's structure and ground state.", "The magnetic order is undecided, since the lowest states are too close to rank with confidence. DFT often gives a metal weak moments that the real one lacks, so this one's may not be real.", "A distortion to a lower symmetry strains the crystal by up to 2.4%, which is averaged out in the structure that is given."]}, "run_times": {"this_property": ["r²SCAN single point (10 atoms, 128 k-points, spin-polarised): 69 s on 4 vCPUs (Intel Xeon).", "NumPy and SciPy, dipolar sum over the spin density: 10 s on 4 vCPUs (Intel Xeon).", "r²SCAN single point with force-theorem magnetic anisotropy, continued from the converged state, 2 runs (10 atoms, 128 k-points, spin-polarised): 11 min (1,024-point k-mesh for the non-self-consistent bands) and 25 min (3,456-point k-mesh for the non-self-consistent bands) on 4 vCPUs (Intel Xeon).", "Together these used 2.5 vCPU-hours."]}}